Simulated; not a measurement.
{"formula": "Cu3Ag4", "space_group": "I4/mmm", "property": "plasma frequency and Fermi velocity", "method": {"name": "r²SCAN", "program": "The DFT code and BoltzTraP2 26.3.1", "known_error": "In our tests on 28 metals, its plasma frequencies missed the measured ones by 13% in the median and were mostly too high, most of all in the magnets Fe and FeSn, at 1.7 and 2.6 times the measured."}, "notes": ["BoltzTraP2 interpolated the bands from 1235 irreducible k-points. The sums over the Fermi surface are at 300 K, without spin–orbit coupling. The plasma frequency is Drude's, unscreened. All electrons are taken to have one mean free path λ, which isn't calculated. Correlations that make electrons heavier are left out.", "The remaining notes are on the crystal's structure and ground state.", "Another structure of this formula, one from OQMD in space group I4/mmm too but with its atoms arranged differently, lies 28 meV per atom below the crystal."], "structure": {"cell": {"a": 2.838, "c": 25.741}, "sites": [["Cu", "2a", 0, 0, 0], ["Cu", "4e", 0, 0, 0.2777], ["Ag", "4e", 0, 0, 0.1523], ["Ag", "4e", 0, 0, 0.4304]], "relaxed_in": "r²SCAN", "starting_structure": "a calculated one from the Open Quantum Materials Database"}, "values": {"plasma_frequency_eV": 8.22, "rms_fermi_velocity_1e5_m_per_s": 11.9, "resistivity_times_mean_free_path_1e-16_ohm_m2": 8.93, "lowest_plasma_frequency_eV": 8.2, "highest_plasma_frequency_eV": 8.27, "resistivity_times_mean_free_path_along_best_axis_1e-16_ohm_m2": 8.69, "resistivity_times_mean_free_path_along_worst_axis_1e-16_ohm_m2": 9.47}, "ground_state": {"method": "r²SCAN", "program": "dft", "energy_above_hull_meV_per_atom": 82, "magnetic_order": "none"}, "notes_on_the_results": {"notes": ["The plasma frequency is 8.20 eV in the ab plane and 8.27 along c, with a root mean square of 8.22. On their own k-mesh, these sums have 0.27 states per eV and atom at the Fermi level.", "The resistivity times λ is 8.69 × 10⁻¹⁶ Ω m² in the ab plane and 9.47 along c, with a harmonic mean of 8.93."]}, "run_times": {"this_property": ["r²SCAN single point with band energies, 2 runs (7 atoms, 400 k-points): 37 s (bands at 92 k-points) and 48 s (bands at 198 k-points) on 4 vCPUs (Intel Xeon).", "r²SCAN single point with band energies, 6 runs (7 atoms, 400 k-points): from 8 s (bands at 320 k-points) to 12 s (bands at 513 k-points) on 16 vCPUs (AMD EPYC), summing to 58 s.", "BoltzTraP2, band interpolation and Boltzmann transport, 4 runs (7 atoms, 7 bands): from 11 s (92 irreducible k-points) to 21 s (1,235 irreducible k-points) on 4 vCPUs (AMD EPYC), summing to 61 s.", "Together these used 25 vCPU-minutes."]}}